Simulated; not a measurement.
{"formula": "Cs2LiLaI6", "space_group": "P-3m1", "property": "Bader charges", "method": {"name": "r²SCAN+rVV10, with Bader's analysis of the density", "program": "our DFT code", "known_error": "In our tests on over 100 crystals, our DFT code's and VASP's mean charges of an element differed by 0.01 e in the median, and by about 0.3 e at most, in perchlorates, where our DFT code's match a calculation with all the electrons."}, "notes": ["A Bader charge is not an oxidation state: in a salt it's usually smaller, and in an alloy it also counts how the atoms share the space.", "Our own script averages the atoms' charges, and gives any maximum of the density on a bond between two like atoms of a non-metal or metalloid to those atoms.", "The values leave out spin–orbit coupling.", "The remaining notes are on the crystal's structure and ground state.", "The gap of a halide in r²SCAN+rVV10 is typically 25 to 35% too narrow, by our tests.", "With spin–orbit coupling a gap in r²SCAN+rVV10 is usually too narrow, so it needn't be nearer the real one than the gap without."], "structure": {"cell": {"a": 8.365, "c": 7.212}, "sites": [["Cs", "2d", "1/3", "2/3", 0.2494], ["Li", "1a", 0, 0, 0], ["La", "1b", 0, 0, 0.5], ["I", "6i", 0.1715, 0.8285, 0.7642]], "relaxed_in": "r²SCAN+rVV10", "starting_structure": "a calculated one from the Alexandria database"}, "values": {"mean_charges_e": {"Cs": 0.86, "Li": 0.9, "La": 1.83, "I": -0.74}, "mean_basin_volumes_Å3": {"Cs": 43.6, "Li": 4.2, "La": 22.3, "I": 53.7}}, "ground_state": {"method": "r²SCAN+rVV10", "program": "our DFT code", "energy_above_hull_meV_per_atom": 13, "magnetic_order": "none"}, "run_times": {"this_property": ["Our DFT code, r²SCAN+rVV10 single point with Bader charges (10 atoms, 5×5×5 k-mesh): 50 s on 4 vCPUs (Intel Xeon)."]}}